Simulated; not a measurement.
{"formula": "EuOCl", "space_group": "P4/nmm", "property": "band gap", "method": {"name": "HSE06, without phonons or spin–orbit coupling", "program": "dft", "known_error": "We have no test on trivalent europium, whose empty 4f level may set the gap, and in our tests on three chalcogenides of divalent europium, whose gaps start from 4f levels, HSE06 was 1 to 1.5 eV narrower than the measured gap."}, "notes": ["The least direct gap is taken within one spin.", "HSE06 with spin–orbit coupling isn't set up here for magnets.", "Spin–orbit coupling, which is left out, splits a partly filled f shell, and may change this gap markedly.", "The remaining notes are on the crystal's structure and ground state.", "r²SCAN can make the volume of a compound of divalent Eu 5% too small. It also binds trivalent Eu too weakly, by about 0.6 eV for each Eu atom beyond its usual error, in our test against measurement.", "r²SCAN can choose the wrong magnetic order in a metal."], "caution": "The crystal's structure or ground state is in some doubt; see the notes after the results.", "structure": {"origin_choice": 2, "cell": {"a": 3.929, "c": 6.919}, "sites": [["Eu", "2c", 0.25, 0.25, 0.1734], ["O", "2a", 0.75, 0.25, 0], ["Cl", "2c", 0.25, 0.25, 0.6329]], "relaxed_in": "r²SCAN", "starting_structure": "a measured one from the Crystallography Open Database"}, "values": {"band_gap_eV": 2.54, "gap_type": "indirect", "valence_top_at": "Γ", "conduction_bottom_at": "Z", "least_direct_gap_eV": 2.58, "least_direct_gap_at": "Γ", "band_gap_with_spin_orbit_eV": null}, "ground_state": {"method": "r²SCAN", "program": "dft", "energy_above_hull_meV_per_atom": 0, "band_gap_eV": 0.0, "magnetic_order": "ferromagnetic", "kind_of_order_is_decided_in_this_method": false}, "notes_on_the_results": {"notes": ["Both edges belong to the majority spin.", "The structure was relaxed as a metal's, since r²SCAN leaves it no gap.", "The remaining notes are on the crystal's structure and ground state.", "Its Eu has a moment of about 6 μB, which marks it as trivalent, or nearly so. The real trivalent ion has no moment in its ground state, since its orbital moment, which is left out here, cancels its spin. r²SCAN also puts its one empty majority-spin 4f level at or just above the Fermi level, which closes any real gap or makes it far too narrow.", "The magnetic order is undecided, since the lowest states are too close to rank with confidence.", "r²SCAN puts europium's filled 4f states too high, which often closes a gap, and then makes its magnetic order unreliable. In that functional the crystal's electrons nearly fill whole bands, so the real one may well be a semiconductor."]}, "run_times": {"this_property": ["HSE06 single point with band energies (6 atoms, 128 k-points, bands at 3 k-points, spin-polarised): 22 s on 16 vCPUs (AMD EPYC)."]}}